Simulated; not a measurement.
{"formula": "La3NiAu3", "space_group": "Imm2", "property": "relaxed structure and formation energy", "method": {"name": "r²SCAN", "program": "our DFT code", "known_error": "On alloys and other crystals with few anions or none in our tests, it missed measured formation enthalpies by 0.05 eV per atom and volumes by 1.5% on average. Its competing phases and elements may have used any of our builds. Put on one zero, their energies agreed within 0.13 meV per atom in nine of ten, but about one magnetic run in fifty ended in another state."}, "notes": ["A learned potential took the relaxation's first steps, and DFT finished it. No distortion of lower symmetry was looked for, except any that an order of spins or orbitals brings, so the crystal may be unstable against one.", "The values with spin–orbit coupling rest on a further run, with no atom moved. All the others leave it out. In our tests on six compounds, our DFT code and VASP differed by 0.01 eV per atom on average in the coupling's effect on the formation energy.", "The hull is built from a list of measured and predicted phases of these elements, in the same method. Most of those were relaxed by a learned potential and then loosely by DFT, which in a few left the potential's cell as it was.", "In our tests the cohesive energies of 22 transition metals missed by 0.4 eV per atom on average, and a compound carries its elements' errors in proportion.", "The states at the Fermi level are averaged over about 0.1 eV.", "A label such as La1 counts that element's sites, in the structure's order.", "The formation energy is relative to double hcp La, ferromagnetic fcc Ni and fcc Au.", "Our list of phases has no other structure of this formula, so none was compared."], "structure": {"cell": {"a": 4.011, "b": 4.642, "c": 19.095}, "sites": [["La", "2a", 0, 0, 0], ["La", "2a", 0, 0, 0.3573], ["La", "2b", 0, 0.5, 0.1711], ["Ni", "2b", 0, 0.5, 0.6013], ["Au", "2a", 0, 0, 0.5333], ["Au", "2a", 0, 0, 0.8277], ["Au", "2b", 0, 0.5, 0.7324]], "relaxed_in": "r²SCAN", "before_relaxation": {"source": "a calculated one from the Alexandria database", "space_group": "Imm2", "cell": {"a": 4.014, "b": 4.669, "c": 19.27}, "sites": [["La", "2a", 0, 0, 0], ["La", "2a", 0, 0, 0.3582], ["La", "2b", 0, 0.5, 0.1709], ["Ni", "2b", 0, 0.5, 0.6023], ["Au", "2a", 0, 0, 0.5325], ["Au", "2a", 0, 0, 0.8289], ["Au", "2b", 0, 0.5, 0.7337]]}}, "values": {"formation_energy_eV_per_atom": -0.754, "energy_above_hull_meV_per_atom": 33, "cohesive_energy_eV_per_atom": 4.57, "band_gap_eV": 0.0, "states_at_fermi_level_per_eV_per_atom": 0.69, "unenhanced_sommerfeld_coefficient_mJ_per_K2_per_mol_of_atoms": 1.64, "density_g_per_cm3": 9.96, "volume_Å3_per_atom": 25.39, "magnetic_order": "none", "formation_energy_with_spin_orbit_eV_per_atom": -0.776, "band_gap_with_spin_orbit_eV": 0.0, "states_at_fermi_level_with_spin_orbit_per_eV_per_atom": 0.71, "dimensions_of_bonding": 3, "is_polar": true, "nearest_neighbours_Å": {"Ni–Au": 2.5, "La–Ni": 2.79, "Au–Au": 2.95, "La–Au": 3.12}, "neighbours": {"La1": "2 Ni at 2.79 Å (92° apart), 5 Au (4 at 3.13 and 1 at 3.29 Å) and 8 La (4 at 4.01 and 4 at 4.10 Å)", "La2": "7 Au (6 at 3.12 and 1 at 3.36 Å) and 6 La (2 at 4.01 and 4 at 4.10 Å)", "La3": "8 Au (4 at 3.28, 2 at 3.31 and 2 at 3.60 Å), 4 Ni at 3.34 Å and 4 La at 4.01 Å", "Ni": "3 Au (1 at 2.50 and 2 at 2.66 Å) and 6 La (2 at 2.79 and 4 at 3.34 Å)", "Au1": "2 Ni at 2.66 Å (122° apart) and 7 La (4 at 3.13, 2 at 3.31 and 1 at 3.36 Å)", "Au2": "2 Au at 2.95 Å and 7 La (4 at 3.12, 1 at 3.29 and 2 at 3.60 Å)", "Au3": "1 Ni at 2.50 Å, 2 Au at 2.95 Å and 6 La (2 at 3.12 and 4 at 3.28 Å)"}, "lowest_mixture_of_other_formulas": [{"formula": "LaAu", "space_group": "Cmcm", "share_of_atoms": 0.629, "formation_energy_eV_per_atom": -0.9, "structure_is_from": "the Materials Project"}, {"formula": "La3Au4", "space_group": "R-3", "share_of_atoms": 0.2, "formation_energy_eV_per_atom": -0.904, "structure_is_by_analogy": true}, {"formula": "LaNi5", "space_group": "P6/mmm", "share_of_atoms": 0.171, "formation_energy_eV_per_atom": -0.235, "structure_is_from": "the Materials Project"}], "energy_above_that_mixture_meV_per_atom": 33}, "notes_on_the_results": {"notes": ["The relaxed crystal is itself among the listed phases, one from Alexandria.", "No lower state came from starting with parallel or opposed spins."]}, "run_times": {"relaxation_and_ground_state": ["The learned potential PET-OMat, first guess at the structure, which DFT may not use (7 atoms): 13 s on 4 vCPUs (AMD EPYC).", "Our DFT code, r²SCAN single point, 10 runs (7 atoms): from 13 s (48 k-points, spin-polarised) to 44 s (512 k-points) on 4 vCPUs (AMD EPYC), summing to 4.1 min.", "Our DFT code, r²SCAN single point, 2 runs (14 atoms, 100 k-points, spin-polarised, light settings): 17 to 30 s each on 16 vCPUs (AMD EPYC).", "Our DFT code, r²SCAN relaxation (7 atoms, 200 k-points, 5 steps): 28 s on 4 vCPUs (AMD EPYC).", "Our DFT code, r²SCAN single point with band energies (7 atoms, 240 k-points, bands at 239 k-points): 19 s on 16 vCPUs (AMD EPYC).", "Our DFT code, r²SCAN single point with density of states (7 atoms, 147 k-points, 1,176-point k-mesh for the density of states): 15 s on 16 vCPUs (AMD EPYC).", "Our DFT code, r²SCAN+SOC single point with density of states (7 atoms, 147 k-points, 1,176-point k-mesh for the density of states): 60 s on 16 vCPUs (AMD EPYC).", "Together these used 57 vCPU-minutes."]}}